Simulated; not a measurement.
{"formula": "InVF3", "space_group": "C2/m", "property": "band gap and magnetic moments under pressure", "method": {"name": "r²SCAN+U+rVV10 (U = 1 eV on V), from cells of slightly less and more volume with the shape and atoms relaxed, at 0 K", "program": "dft", "known_error": "In our tests of r²SCAN on nine mostly stiff crystals without moments, the gap's dE/d ln V was on average 1.0 eV from the measured one and its dE/dP 7 meV per GPa, though a soft crystal's error per GPa can be many times that, and those tests say nothing of a magnet's slopes."}, "notes": ["Its molecules, chains or layers are only weakly bound to one another, so the modulus, and any slope per GPa, is rough.", "The remaining notes are on the crystal's structure and ground state.", "In our tests on five chlorides and bromides, the gap in r²SCAN with a U was up to 1.5 eV too narrow. We have tested no fluoride, whose gap may be several eV too narrow.", "r²SCAN+U+rVV10 can choose the wrong magnetic order, or give one to a crystal that really has none."], "caution": "Some of these results are doubtful; see the notes after them.", "structure": {"cell": {"a": 9.675, "b": 4.147, "c": 8.734, "beta": 108.85}, "sites": [["In", "4i", 0.1464, 0, 0.3537], ["V", "4i", 0.3696, 0, 0.0603], ["F", "4i", 0.1411, 0, 0.9527], ["F", "4i", 0.3408, 0, 0.2776], ["F", "4i", 0.4044, 0, 0.8349]], "relaxed_in": "r²SCAN+U+rVV10 (U = 1 eV on V)", "starting_structure": "a calculated one from the Alexandria database"}, "values": {"gap_slope_with_pressure_meV_per_GPa": -43.5, "gap_slope_with_log_volume_eV": 0.69, "least_direct_gap_slope_with_log_volume_eV": 0.55, "log_moment_slope_with_log_volume": 0.08, "hydrostatic_bulk_modulus_GPa": 15.9}, "ground_state": {"method": "r²SCAN+U+rVV10", "program": "dft", "energy_above_hull_meV_per_atom": 100, "band_gap_eV": 1.1, "magnetic_order": "antiferromagnetic"}, "notes_on_the_results": {"notes": ["With 2% less and more volume (steps of 0.02 in ln V), and the shape and atoms relaxed, in the same magnetic order, the pressure changes by +0.32 and −0.31 GPa, which is a bulk modulus of 15.9 GPa. Each 1% of volume changes a by 0.34%, b by 0.03% and c by 0.81%, and the angles too.", "The r²SCAN+U+rVV10 gap changes by −12 meV when squeezed and by +16 meV when stretched, so dE/d ln V is 0.69 eV and dE/dP is −43.5 meV per GPa.", "The least direct gap changes by −8 meV when squeezed and by +14 meV when stretched, so its dE/d ln V is 0.55 eV and its dE/dP is −34.5 meV per GPa. The two sides differ, so that slope is rough.", "The integral of the spin density's size, which is 0.59 μB per atom, changes by −0.16% when squeezed and by +0.17% when stretched, so d ln m/d ln V is 0.08.", "A slope of under 1 eV in the volume is within the method's error, so even its sign is unsure.", "The remaining notes are on the crystal's structure and ground state.", "The crystal's relaxation moved far from the starting structure.", "Another structure of this formula, one from Alexandria in space group Pm-3m, lies 40 meV per atom below the crystal."]}, "run_times": {"this_property": ["r²SCAN+U+rVV10 relaxation in a fixed cell, 9 runs (10 atoms, 240 k-points, spin-polarised): from 19 s (3 steps) to 82 s (5 steps) on 16 vCPUs, summing to 7.0 min.", "r²SCAN+U+rVV10 single point with band energies, 3 runs (10 atoms, 240 k-points, bands at 68 k-points, spin-polarised): 17 to 29 s each on 16 vCPUs, summing to 73 s.", "Together these used 2.2 vCPU-hours."]}}